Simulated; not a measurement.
{"formula": "Pd4InGe", "space_group": "Pnma", "property": "electric field gradients and quadrupole couplings", "method": {"name": "r²SCAN", "program": "our DFT code", "known_error": "In our tests on 74 crystals, 83 quadrupole couplings of various elements lay typically 10% from the measured ones, and within 25% four times in five, though small ones can be far off."}, "notes": ["The gradients are for atoms at rest. Vzz is the tensor's principal value of largest size. A coupling is the size of eQVzz/h, for the isotope's tabulated quadrupole moment Q (Stone, IAEA, INDC(NDS)-0833, 2021). A site's number counts its element's sites in the structure's order.", "Spin–orbit coupling is left out, which can move the gradients at and beside In. In our tests it moved some heavy elements' by next to nothing, and Bi's in Bi₂Se₃ by over half."], "caution": "Some of these results are doubtful; see the notes after them.", "values": {"sites": {"Pd1": {"Vzz_1e21_V_per_m2": 5.19, "asymmetry": 0.8, "isotope": "105Pd", "quadrupole_coupling_size_MHz": 82.8, "highest_NQR_line_MHz": 22.6}, "Pd2": {"Vzz_1e21_V_per_m2": 3.43, "asymmetry": 0.4, "isotope": "105Pd", "quadrupole_coupling_size_MHz": 54.7, "highest_NQR_line_MHz": 15.9}, "Pd3": {"Vzz_1e21_V_per_m2": 2.9, "asymmetry": 0.73, "isotope": "105Pd", "quadrupole_coupling_size_MHz": 46.3, "highest_NQR_line_MHz": 12.8}, "Pd4": {"Vzz_1e21_V_per_m2": -4.2, "asymmetry": 0.52, "isotope": "105Pd", "quadrupole_coupling_size_MHz": 67.0, "highest_NQR_line_MHz": 19.2}, "In": {"Vzz_1e21_V_per_m2": 10.3, "asymmetry": 0.57, "Vzz_axis": "along b", "isotope": "115In", "quadrupole_coupling_size_MHz": 192, "highest_NQR_line_MHz": 31.1}, "Ge": {"Vzz_1e21_V_per_m2": -3.05, "asymmetry": 0.1, "isotope": "73Ge", "quadrupole_coupling_size_MHz": 14.5, "highest_NQR_line_MHz": 2.41}}}, "structure": {"cell": {"a": 6.984, "b": 3.379, "c": 16.333}, "sites": [["Pd", "4c", 0.0139, 0.25, 0.067], ["Pd", "4c", 0.0462, 0.25, 0.7938], ["Pd", "4c", 0.126, 0.25, 0.5519], ["Pd", "4c", 0.136, 0.25, 0.3468], ["In", "4c", 0.2652, 0.25, 0.189], ["Ge", "4c", 0.2501, 0.25, 0.946]], "relaxed_in": "r²SCAN", "starting_structure": "a calculated one from the Alexandria database"}, "ground_state": {"method": "r²SCAN", "program": "our DFT code", "energy_above_hull_meV_per_atom": 30, "magnetic_order": "none"}, "notes_on_the_results": {"notes": ["By Löwdin's projections, In's p orbital along the axis of Vzz holds 0.63 electrons, and the two across it 0.75 each on average. These counts move charge from anions to cations, so they compare only between sites with like neighbours, and to about 0.03 electron. In our tests an imbalance of under 0.2 electron followed the gradient poorly.", "The gradient at Pd1, Pd2, Pd3 and Pd4 is what is left of large parts that cancel. In our repeats of gradients over 0.3 × 10²¹ V/m² that passed our other checks, our DFT code's and VASP's sizes differed by over a quarter at 3 of 36 sites of Pd and 12 of 55 of Pt.", "At Pd1, Pd2, Pd3, Pd4 and Ge, a coarser mesh of k-points may change the gradient by up to a quarter, or by 0.04 × 10²¹ V/m² where it is small.", "Where the asymmetry is near 1, Vzz's sign and axis say little."]}, "run_times": {"this_property": ["Our DFT code, r²SCAN single point with electric field gradients, 2 runs (24 atoms): 16 s (315 k-points) and 81 s (504 k-points) on 16 vCPUs.", "Our DFT code, r²SCAN single point (24 atoms, 252 k-points): 23 s on 16 vCPUs (AMD EPYC).", "Together these used 32 vCPU-minutes."]}}